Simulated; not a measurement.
{"formula": "LaFe2SnO6", "space_group": "P1", "property": "a calculation that gave no result", "of": {"calculation": "the spins' linear response", "settings": {"transition": "Curie", "functional": "r2SCAN"}}, "method": {"name": "the spins' linear response, for the crystal as relaxed in r²SCAN+U (U = 2.5 eV on Fe)", "program": "dft"}, "notes": ["The remaining notes are on the crystal's structure and ground state.", "In our tests on oxides, the gap in r²SCAN with a U missed measured ones by 0.5 eV on average, and was about as often too wide as too narrow.", "r²SCAN+U can choose the wrong magnetic order, or give one to a crystal that really has none."], "caution": "The crystal's structure or ground state is in some doubt; see the notes after the results.", "structure": {"cell": {"a": 5.412, "b": 5.415, "c": 5.744, "alpha": 116.78, "beta": 91.15, "gamma": 119.84}, "sites": [["La", "1a", 0, 0, 0], ["Fe", "1a", 0.2243, 0.4511, 0.6675], ["Fe", "1a", 0.7428, 0.4782, 0.1989], ["Sn", "1a", 0.5261, 0.0558, 0.572], ["O", "1a", 0.1273, 0.5861, 0.397], ["O", "1a", 0.3912, 0.3307, 0.8762], ["O", "1a", 0.4425, 0.2806, 0.4021], ["O", "1a", 0.5481, 0.9327, 0.8683], ["O", "1a", 0.8255, 0.967, 0.4013], ["O", "1a", 0.9435, 0.4932, 0.8649]], "relaxed_in": "r²SCAN+U (U = 2.5 eV on Fe)", "starting_structure": "a calculated one from the Alexandria database"}, "ground_state": {"method": "r²SCAN+U", "program": "dft", "energy_above_hull_meV_per_atom": 86, "magnetic_order": "ferrimagnetic"}, "notes_on_the_results": {"notes": ["The calculation in r²SCAN gave no ordering temperature. The response leaves out the U with which the crystal was relaxed. In this calculation its electrons settled in a metallic state, which is probably not their lowest, so there are no values.", "The remaining notes are on the crystal's structure and ground state.", "The lowest calculated mixture of competing phases rests on the fitted energy of Fe, with which that metal's compounds are usually off by 0.1 eV for each of its atoms, and seldom by over 0.3. Alloys and other metal-rich compounds of Fe are left out in r²SCAN+U, and one of them might lower the mixture."]}, "run_times": {"this_calculation": ["r²SCAN single point (10 atoms, 5×5×5 k-mesh, spin-polarised, light settings): 65 s on 4 vCPUs (AMD EPYC)."]}}